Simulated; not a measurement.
{"formula": "ZrTe2", "space_group": "P-3m1", "property": "core-level binding energy in X-ray photoemission", "of": {"line": "Te 3d5/2"}, "method": {"name": "HSE06 without the valence electrons' spin–orbit coupling, with a core electron lifted to the Fermi level on one atom in a supercell of 36 atoms, and the valence electrons relaxed (ΔSCF)", "program": "dft", "known_error": "In our tests without moments, this calculation in HSE06 put 15 measured lines of elements past Ti too low by 0.4 to 2.8 eV, so only differences between one element's crystals should be set against measurements."}, "notes": ["The energies are the calculation's own, with no measured line to set their scale. In the supercell, the DFT code's search for a lower state of the electrons was off. Satellites, vibrations and surfaces are left out."], "values": {"binding_energy_from_the_fermi_level_eV": 569.26, "counted_from": "the Fermi level"}, "structure": {"cell": {"a": 3.991, "c": 6.723}, "sites": [["Zr", "1a", 0, 0, 0], ["Te", "2d", "1/3", "2/3", 0.2631]], "relaxed_in": "r²SCAN+rVV10", "starting_structure": "a calculated one from the Materials Project"}, "ground_state": {"method": "r²SCAN+rVV10", "program": "dft", "energy_above_hull_meV_per_atom": 0, "magnetic_order": "none"}, "notes_on_the_results": {"notes": ["The same calculation in plain r²SCAN gives 571.88 eV. Part of that difference is the core's own, and alike in all of the element's crystals.", "The remaining notes are on the crystal's structure and ground state.", "Spin–orbit coupling takes the ground state's density of states at the Fermi level from 0.20 to 0.26 per eV per atom."]}, "run_times": {"this_property": ["HSE06 single point (3 atoms, 324 k-points): 3.7 min on 16 vCPUs (AMD EPYC).", "HSE06 ΔSCF core-level binding energy from a ground state and a spin-polarised core-hole run (36 atoms, 3×3×3 k-mesh): 2.0 h on 32 vCPUs (Intel Xeon).", "r²SCAN+rVV10 single point (3 atoms, 324 k-points): 9 s on 4 vCPUs (AMD EPYC).", "r²SCAN single point (3 atoms, 324 k-points): 8 s on 4 vCPUs (AMD EPYC).", "r²SCAN ΔSCF core-level binding energy from a ground state and a spin-polarised core-hole run (36 atoms, 3×3×3 k-mesh): 3.2 min on 16 vCPUs (AMD EPYC).", "Together these used 66 vCPU-hours."]}}